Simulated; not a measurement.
{"formula": "BaCdP4O12", "space_group": "P2_1/c", "property": "band gap", "method": {"name": "HSE06, without phonons or spin–orbit coupling, but for the values that name the coupling", "program": "dft"}, "structure": {"cell": {"a": 7.247, "b": 9.256, "c": 16.575, "beta": 115.21}, "sites": [["Ba", "4e", 0.1485, 0.1084, 0.1331], ["Cd", "4e", 0.3463, 0.7311, 0.8424], ["P", "4e", 0.0831, 0.1009, 0.3232], ["P", "4e", 0.2786, 0.7494, 0.0404], ["P", "4e", 0.3096, 0.5193, 0.1736], ["P", "4e", 0.3123, 0.1639, 0.9415], ["O", "4e", 0.0212, 0.7065, 0.2505], ["O", "4e", 0.0751, 0.5077, 0.1556], ["O", "4e", 0.1414, 0.6547, 0.5623], ["O", "4e", 0.1856, 0.0451, 0.8864], ["O", "4e", 0.1991, 0.1814, 0.4161], ["O", "4e", 0.2148, 0.7219, 0.9434], ["O", "4e", 0.2277, 0.0019, 0.3074], ["O", "4e", 0.2997, 0.5937, 0.0851], ["O", "4e", 0.3753, 0.1326, 0.6713], ["O", "4e", 0.3922, 0.1551, 0.0409], ["O", "4e", 0.4258, 0.6096, 0.2539], ["O", "4e", 0.4954, 0.1886, 0.9122]], "relaxed_in": "r²SCAN", "starting_structure": "a calculated one from the Materials Project"}, "values": {"band_gap_eV": 6.61, "gap_type": "direct", "valence_top_at": "Γ", "conduction_bottom_at": "Γ", "least_direct_gap_eV": 6.61, "band_gap_with_spin_orbit_eV": 6.61}, "ground_state": {"method": "r²SCAN", "program": "dft", "energy_above_hull_meV_per_atom": 0, "band_gap_eV": 5.41, "magnetic_order": "none"}, "notes_on_the_results": {"notes": ["Spin–orbit coupling doesn't change the gap in r²SCAN on this structure, and so is taken not to change HSE06's."], "on_the_method": {"known_error": "In our tests on 19 crystals other than halides to which it gave over 6 eV, HSE06 missed the measured gap, mostly an edge of absorption, by 0.65 eV on average, and was usually too narrow."}}, "run_times": {"this_property": ["HSE06 single point with band energies (72 atoms, 6 k-points, bands at 6 k-points): 55 s on 32 vCPUs (Intel Xeon).", "r²SCAN+SOC single point with band energies (72 atoms, 12 k-points, with a search for the band edges over many further k-points): 76 s on 16 vCPUs (AMD EPYC).", "Together these used 50 vCPU-minutes.", "Of these, the runs added for a study of the band edges with spin–orbit coupling (methods run: r²SCAN+SOC) used 20 vCPU-minutes.", "A calculation may also rest on runs that weren't added for it."]}}